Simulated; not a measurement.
{"formula": "CsNa2Au3Sb2", "space_group": "R-3m", "property": "refractive index and optical absorption", "method": {"name": "r²SCAN+rVV10 by independent particles, moved to HSE06's gap, without excitons, local fields, phonons or spin–orbit coupling", "program": "dft", "known_error": "In our test on PbTe, whose gap spin–orbit coupling nearly closes, this method falsely made it a solar cell of 28% efficiency."}, "notes": ["If p, d or f levels of Au and Sb form a band edge, spin–orbit coupling mixes them, which can shrink the spread between polarisations.", "Coordinates of k are in the reciprocal axes of the conventional cell.", "The remaining notes are on the crystal's structure and ground state.", "The ground state's two gaps alone don't show whether spin–orbit coupling has inverted the bands.", "Without spin–orbit coupling, a narrow gap in r²SCAN+rVV10 of a compound of Sb, Te, Hg or Tl can be too wide as well as too narrow.", "With spin–orbit coupling a gap in r²SCAN+rVV10 is usually too narrow, unless the bands are inverted, so it needn't be nearer the real one than the gap without."], "caution": "Some of these results are doubtful; see the notes after them.", "structure": {"cell": {"a": 5.943, "c": 21.795}, "sites": [["Cs", "3a", 0, 0, 0], ["Na", "6c", 0, 0, 0.4246], ["Au", "9d", 0.5, 0, 0.5], ["Sb", "6c", 0, 0, 0.2616]], "relaxed_in": "r²SCAN+rVV10", "starting_structure": "a calculated one, made by putting other elements into a structure from the Materials Project or the Crystallography Open Database and relaxing it with the learned potential PET-OMat"}, "values": {"refractive_index_at_long_wavelengths": 3.94, "electronic_permittivity": 15.5, "refractive_index_at_589_nm": 4.14, "refractive_index_at_589_nm_by_polarisation": {"across c": 4.13, "along c": 4.18}, "birefringence_at_long_wavelengths": 0.339, "birefringence_at_589_nm": 0.046, "abbe_number": null, "onset_of_direct_absorption_at_1_per_μm_eV": 0.61, "onset_above_band_gap_eV": 0.03, "onset_of_direct_absorption_at_10_per_μm_eV": 1.29, "direct_absorption_at_589_nm_per_μm": 48, "efficiency_of_an_ideal_solar_cell_0.5_μm_thick_by_direct_absorption_percent": 17.8}, "ground_state": {"method": "r²SCAN+rVV10", "program": "dft", "energy_above_hull_meV_per_atom": 16, "magnetic_order": "none"}, "notes_on_the_results": {"notes": ["Spin–orbit coupling takes much of HSE06's gap, so this spectrum, which lacks it, may be far from the real one.", "Every transition is moved up by 0.19 eV, which makes the least direct gap 0.58 eV, as in HSE06. That is also its band gap.", "The transition across r²SCAN+rVV10's least direct gap, at the zone-boundary point k = (0, 0, 1.5), is allowed: its Kane energy 2|p|²/m is 5.18 eV, as a mean over polarisations (7.8 across c and 0.00 along c). That is summed over the 2 transitions within about 0.03 eV of the lowest.", "Some polarisation reaches 1 per μm at 0.60 eV, and at 1.00 eV all of them do, a spread of 0.40 eV. By axis, it is first reached at 0.60 eV across c and 1.00 eV along c.", "Up to 8 eV, the mean ε₂, smoothed by 0.1 eV, has a peak of 19 at 2.2 eV.", "Light of 589 nm lies above the direct gap, so the index there is the real part of a complex one, which we haven't tested and which can change fast with the wavelength. The mean index doesn't rise from 656 nm to 486, where it is 4.14 and 2.98, so it has no Abbe number.", "Sunlight (AM1.5G) offers 63.2 mA/cm² above the band gap of 0.58 eV, of which a film 500 nm thick on a mirror, with no reflection at its front, absorbs 61.5. With only the radiative loss of a perfect absorber with that gap, a film's efficiency would be 17.8%.", "Spin–orbit coupling, which is left out, narrows the least direct gap by 0.34 eV, and may move the onsets by as much. A solar cell's efficiency could be far from this one.", "Spin–orbit coupling may invert these bands, which would make this spectrum's edge false.", "The onsets share the error of HSE06's gap. In our tests on 27 semiconductors to which it gave under 1 eV, HSE06 missed the measured gap by 0.2 eV on average."]}, "run_times": {"this_property": ["HSE06 single point with band energies (8 atoms, 108 k-points, bands at 3 k-points): 27 s on 16 vCPUs (AMD EPYC).", "r²SCAN+rVV10 single point with independent-particle optics (8 atoms, 196 k-points, 98 bands, k·p interpolation between the k-points): 27 s on 4 vCPUs (AMD EPYC).", "r²SCAN+rVV10 single point with independent-particle optics (8 atoms, 196 k-points, 1 k-point for the optics, 11 empty bands): 15 s on 4 vCPUs (AMD EPYC).", "Together these used 10 vCPU-minutes."]}}